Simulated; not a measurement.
{"formula": "PbS", "space_group": "Fm-3m", "property": "a dopant's or impurity's charge states, levels and formation energy", "of": {"defect": "Cr on Pb's site"}, "series": ["Guests on Pb's site in PbS (Fm-3m)", "Cr on Pb's site in different crystals"], "results": {"r²SCAN+rVV10": {"method": {"name": "r²SCAN+rVV10 supercell at one k-point, searched from several starting structures in PBEsol, corrected for its size, and set against HSE06's band edges, with the energies of the states that are stable or nearly so from a larger supercell of 128 atoms at four k-points", "program": "VASP 6.6.1 for the supercells and the alignment of the band edges, and our DFT code for the host's permittivities, gap in HSE06 and competing phases, with our own scripts for the search, the relaxations and the size correction", "known_error": "As it's run here, against 45 measured levels of 3d metals on a site (19 in Si or Ge), this method was 0.21 eV off on average, or 17% of the gap (101% at worst), and mostly too high, where guessing mid-gap is 24% off. Any that it didn't find in the gap (8) count as at its edge. That missed our pass mark, since it often mistook the change from one guest to another. As it's run here, 30 levels of 3d metals were 0.19 eV from measured ones on average, or 22% of their mean depth, and mostly too high. Any that it didn't find in the gap (1) count as at its edge. For impurities of all sorts it missed our pass mark in Ge, since it lacked over a fifth of the levels and it often mistook the change from one guest to another: 29 levels were 24% of the gap off on average, and mostly too high. The tests of the method as it's run here weren't blind: the calculation, and our rules for which values count, were refined after results on those cases had been seen, though nothing was fitted to them. With earlier builds and no larger supercell, a blind test passed our mark on 28 levels of Ti to Cu, nearly all in tetrahedral semiconductors, whose depths were 0.18 eV from measured ones on average (21% of the mean depth), though both in gaps of over 3.5 eV were 0.8 eV too high. Formation energies were checked only for 8 interstitial 3d metals in Si, and were 0.43 eV (16%) from measured ones on average, and mostly too low.", "formation_energies": "They are VASP's, all shifted by under 0.01 eV, which is our DFT code's difference from it on single points at a charge of +1, each with its own elements. That is because VASP's PAW files here are lighter."}, "values": {"host_band_gap_in_HSE06_eV": 0.8, "stable_charges": [1, 0], "further_charges_may_be_stable": true, "transition_levels": [{"charges": "+1/0", "above_valence_band_eV": 0.57, "below_conduction_band_eV": 0.23}], "formation_energy_with_fermi_level_at_valence_band_top_eV": {"+1": 0.48, "0": 1.05}, "formation_energy_with_fermi_level_in_mid_gap_eV": 0.88, "growth_for_these_energies": {"favours_the_defect": "most", "chemical_potentials_from_elements_at_0_K_eV": {"Cr": -0.69, "Pb": 0.0}, "in_equilibrium_with": ["elemental Pb", "solid PbCr₅S₈ (structure by analogy)"]}, "unpaired_electrons": {"+1": 3, "0": 4}, "capture_of_a_carrier": {"charge_before": 0, "captures": "hole", "zero_phonon_line_eV": 0.57, "relaxation_energy_eV": 0.6, "mean_phonon_energy_meV": null, "huang_rhys_factor": null, "classical_barrier_to_nonradiative_capture_eV": 0.0, "emission_peak_if_radiative_eV": null, "emission_width_at_300_K_eV": null}}, "bader_charges": {"method": "Bader's partition of r²SCAN+rVV10's density in our DFT code, on VASP's structures and spins, in units of e. They are usually much smaller than formal charges.", "by_the_cell's_charge": {"+1": {"guest": 1.44, "atom_that_it_replaces": 1.06, "nearest_neighbours": [{"element": "S", "count": 6, "mean_charge": -1.04, "in_the_perfect_crystal": -1.06}]}, "0": {"guest": 1.24, "atom_that_it_replaces": 1.06, "nearest_neighbours": [{"element": "S", "count": 6, "mean_charge": -1.08, "in_the_perfect_crystal": -1.06}]}}}, "second_code": {"method": "Our DFT code repeated the stable states in r²SCAN+rVV10 as single points on VASP's structures and spins, with its own PAW files and its own energies of the elements. It then searched each for a lower electronic state, with the spin free and the atoms held. The structures, the band edges, any change in a larger supercell and any hydrogen-like estimate are taken from the first calculation, so those aren't checked.", "levels_above_valence_band": {"(+1/0)": {"VASP_eV": 0.57, "dft_eV": 0.6, "difference_as_percent_of_the_gap": 3.7}}, "formation_energy_from_the_elements_in_mid_gap": {"VASP_eV": 0.19, "dft_eV": 0.19, "difference_as_percent": 1.6}, "search_by_charge": {"+1": "It found no state more than 0.05 eV lower.", "0": "It found no state more than 0.05 eV lower."}}}, "HSE06": {"method": {"name": "HSE06 supercell at one k-point, with the atoms relaxed from where r²SCAN+rVV10 left them after a search in PBEsol, and corrected for its size, with r²SCAN+rVV10's changes of energy in a larger supercell of 128 atoms at four k-points", "program": "Our DFT code, after the semilocal runs in VASP 6.6.1, with our own scripts for the search, the relaxations and the size correction", "known_error": "As it's run here, against 45 measured levels of 3d metals on a site (19 in Si or Ge), this method was 0.18 eV off on average, or 16% of the gap (101% at worst), where guessing mid-gap is 24% off. Any that it didn't find in the gap (7) count as at its edge. That missed our pass mark, since it often mistook the change from one guest to another. As it's run here, 30 levels of 3d metals were 0.18 eV from measured ones on average, or 21% of their mean depth. Any that it didn't find in the gap (5) count as at its edge. For impurities of all sorts it missed our pass mark in Ge, since it lacked over a fifth of the levels and it often mistook the change from one guest to another: 30 levels were 24% of the gap off on average, and mostly too high. The tests of the method as it's run here weren't blind: the calculation, and our rules for which values count, were refined after results on those cases had been seen, though nothing was fitted to them."}, "values": {"host_band_gap_eV": 0.8, "stable_charges": [1, 0], "further_charges_may_be_stable": true, "transition_levels": [{"charges": "+1/0", "above_valence_band_eV": 0.28, "below_conduction_band_eV": 0.53}], "capture_of_a_carrier": {"charge_before": 1, "captures": "electron", "zero_phonon_line_eV": 0.53, "relaxation_energy_eV": 0.63, "mean_phonon_energy_meV": null, "huang_rhys_factor": null, "classical_barrier_to_nonradiative_capture_eV": 0.0, "emission_peak_if_radiative_eV": null, "emission_width_at_300_K_eV": null}}}, "DD-RSH-CAM": {"method": {"name": "DD-RSH-CAM supercell at one k-point, with the atoms relaxed from where r²SCAN+rVV10 left them after a search in PBEsol, and corrected for its size, with r²SCAN+rVV10's changes of energy in a larger supercell of 128 atoms at four k-points", "program": "Our DFT code, after the semilocal runs in VASP 6.6.1, with our own scripts for the search, the relaxations and the size correction", "known_error": "As it's run here, against 42 measured levels of 3d metals on a site (19 in Si or Ge), this method was 0.23 eV off on average, or 19% of the gap (89% at worst), where guessing mid-gap is 24% off. Any that it didn't find in the gap (7) count as at its edge. That missed our pass mark, since it often mistook the change from one guest to another. It gave no value for 3 more. As it's run here, 27 levels of 3d metals were 0.44 eV from measured ones on average, or 51% of their mean depth. We count that as a miss. Any that it didn't find in the gap (7) count as at its edge. It gave no value for 3 more, which may be the harder ones. For impurities of all sorts it missed our pass mark in Ge, since it lacked over a fifth of the levels and it often mistook the change from one guest to another: 30 levels were 23% of the gap off on average, and mostly too high. The tests of the method as it's run here weren't blind: the calculation, and our rules for which values count, were refined after results on those cases had been seen, though nothing was fitted to them."}, "values": {"host_band_gap_eV": 0.59, "stable_charges": [0], "further_charges_may_be_stable": true, "transition_levels": []}}}, "agreement": "The functionals r²SCAN+rVV10, HSE06 and DD-RSH-CAM disagree on whether this defect can turn positive (a donor level): in r²SCAN+rVV10 and HSE06 it is stable at a charge of +1 and 0; in DD-RSH-CAM at 0. A level counts here however deep it is, and needn't dope the crystal. Further charges may be stable in each. The one level that can be compared is (+1/0): r²SCAN+rVV10 and HSE06 put it 71% and 35% of the way up their gaps, and differ by 36% of the gap. These results aren't independent: the hybrids start from r²SCAN+rVV10's structures and spins, or from each other's, and try no other charge, and r²SCAN+rVV10 takes HSE06's band edges.", "formation_energy_from_the_elements_in_mid_gap": {"about": "The guest comes from its element at 0 K, and any atom that it replaces returns to its own, so no compound limits their chemical potentials. The Fermi level is in the middle of HSE06's gap, and each method has its own lowest charge there. The elements have r²SCAN's structures and magnetic orders in each method, but for weak moments and moves worth under 0.05 eV, and any change that r²SCAN found in a larger supercell is added in each. Unless it's noted otherwise, the r²SCAN and rev-vdW-DF2 values are VASP's, shifted by our DFT code's difference from it on single points in r²SCAN. The HSE06 value comes from the same code and supercells as its levels, with no dispersion forces. The rev-vdW-DF2 value comes from single points in VASP on r²SCAN's structures and spins, at each charge within 0.5 eV of the lowest in r²SCAN. HSE06's and rev-vdW-DF2's formation energies haven't been checked against measurements. The charge in mid-gap is +1 in r²SCAN+rVV10, 0 in HSE06, +1 in rev-vdW-DF2. HSE06's value rests on elemental Cr, and a hybrid is poorly suited to a magnetic metal.", "r²SCAN+rVV10": {"program": "VASP, shifted towards our DFT code", "charge": 1, "energy_eV": 0.19}, "HSE06": {"program": "our DFT code", "charge": 0, "energy_eV": -0.33, "by_charge_with_fermi_level_at_valence_band_top_eV": {"+1": -0.61, "0": -0.33}}, "rev-vdW-DF2": {"program": "VASP, shifted towards our DFT code", "charge": 1, "energy_eV": 0.64}, "agreement": {"on_the_sign": "they disagree", "spread_eV": 0.97, "spread_as_percent_of_the_mean_size": 251}}, "explaining_quantities": {"about": "These are for the first supercell, and the charges that came out stable, except those whose energy is only an estimate. Each functional relaxes from the last one's structure, and stops once it's predicted to gain under 8 meV more (16 in r²SCAN, after its first step), so distances may be a few hundredths of an Å off its own minimum, or still the last one's. One k-point can split bonds that should be equal, by as much as 6% for a soft centre in a narrow gap, and so a splitting of that size doesn't show a real distortion. A guest's move off its site may be false too. Orbitals are Kohn–Sham ones at the supercell's one k-point, which misses the band edges, and count from that functional's own valence-band top with no correction for the cell's charge, so they aren't transition levels. The nearest atoms needn't all be bonded.", "host_band_edges_on_r²SCAN+rVV10's_structure_with_the_mean_potentials_aligned": {"r²SCAN+rVV10": {"valence_band_top_eV": 0.0, "conduction_band_bottom_eV": 0.6}, "HSE06": {"valence_band_top_eV": -0.15, "conduction_band_bottom_eV": 0.66}}, "host_static_permittivity_in_r²SCAN_principal_values": [217.1, 217.1, 217.1], "r²SCAN+rVV10": {"moments_and_shares": "within VASP's atomic spheres", "nearest_atoms_of_the_replaced_atom_Å": {"S": [2.97, 2.97, 2.97, 2.97, 2.97, 2.97]}, "by_charge": {"+1": {"nearest_atoms_Å": {"S": [2.49, 2.49, 2.55, 2.55, 2.55, 2.55]}, "guest_off_its_site_Å": 0.01, "largest_move_of_a_host_atom_Å": 0.48, "the_cell's_moment_μB": 3, "moment_on_the_guest_μB": 2.82, "highest_filled_orbital": {"eV": -0.38, "percent_on_the_guest": 6}, "lowest_empty_orbital": {"eV": 0.59, "percent_on_the_guest": 53}}, "0": {"nearest_atoms_Å": {"S": [2.54, 2.54, 2.6, 2.6, 2.92, 2.92]}, "guest_off_its_site_Å": 0.0, "largest_move_of_a_host_atom_Å": 0.44, "the_cell's_moment_μB": 4, "moment_on_the_guest_μB": 3.41, "highest_filled_orbital": {"eV": 0.18, "percent_on_the_guest": 73}, "lowest_empty_orbital": {"eV": 0.96, "percent_on_the_guest": 1}}}}, "HSE06": {"moments_and_shares": "Hirshfeld's and Voronoi's, in our DFT code", "nearest_atoms_of_the_replaced_atom_Å": {"S": [2.97, 2.97, 2.97, 2.97, 2.97, 2.97]}, "by_charge": {"+1": {"nearest_atoms_Å": {"S": [2.49, 2.49, 2.54, 2.54, 2.55, 2.55]}, "guest_off_its_site_Å": 0.0, "largest_move_of_a_host_atom_Å": 0.49, "the_cell's_moment_μB": 3, "moment_on_the_guest_μB": 3.05, "highest_filled_orbital": {"eV": -0.44, "percent_on_the_guest": 1}, "lowest_empty_orbital": {"eV": 0.96, "percent_on_the_guest": 25}}, "0": {"nearest_atoms_Å": {"S": [2.58, 2.58, 2.6, 2.61, 2.99, 2.99]}, "guest_off_its_site_Å": 0.0, "largest_move_of_a_host_atom_Å": 0.4, "the_cell's_moment_μB": 4, "moment_on_the_guest_μB": 3.79, "highest_filled_orbital": {"eV": -0.38, "percent_on_the_guest": 2}, "lowest_empty_orbital": {"eV": 1.2, "percent_on_the_guest": 0}}}}, "DD-RSH-CAM": {"moments_and_shares": "Hirshfeld's and Voronoi's, in our DFT code", "nearest_atoms_of_the_replaced_atom_Å": {"S": [2.97, 2.97, 2.97, 2.97, 2.97, 2.97]}, "by_charge": {"0": {"nearest_atoms_Å": {"S": [2.59, 2.59, 2.61, 2.62, 2.95, 2.95]}, "guest_off_its_site_Å": 0.0, "largest_move_of_a_host_atom_Å": 0.38, "the_cell's_moment_μB": 4, "moment_on_the_guest_μB": 3.82, "highest_filled_orbital": {"eV": -0.43, "percent_on_the_guest": 1}, "lowest_empty_orbital": {"eV": 1.0, "percent_on_the_guest": 0}}}}}, "structure": {"host": {"relaxed_in": "r²SCAN+rVV10", "relaxed_by": "our DFT code", "cell": {"a": 5.942}, "sites": [["Pb", "4a", 0, 0, 0], ["S", "4b", 0.5, 0.5, 0.5]], "starting_structure": "a measured one from the Crystallography Open Database"}, "defect_in_r²SCAN+rVV10": {"supercell_vectors_Å": [[8.913, 0.0, -8.913], [0.0, 8.913, -8.913], [8.913, 8.913, 0.0]], "the_16_nearest_atoms_from_the_guest_by_charge_Å": {"+1": [["S", 0.0, 2.49, 0.01], ["S", 0.0, -2.49, 0.0], ["S", 0.01, 0.0, 2.55], ["S", 2.55, 0.0, 0.01], ["S", -2.55, 0.0, -0.01], ["S", -0.01, 0.0, -2.55], ["Pb", 0.0, -2.94, -2.91], ["Pb", -2.91, -2.94, 0.01], ["Pb", 0.0, 2.94, -2.91], ["Pb", 2.92, 2.94, 0.01], ["Pb", -2.92, 2.95, 0.0], ["Pb", 0.01, 2.94, 2.92], ["Pb", 2.93, -2.94, 0.02], ["Pb", 0.01, -2.94, 2.93], ["Pb", -2.95, 0.0, -2.94], ["Pb", 2.96, 0.0, -2.95]], "0": [["S", 2.54, 0.0, 0.0], ["S", -2.54, 0.0, 0.0], ["S", 0.0, 0.0, 2.6], ["S", 0.0, 0.0, -2.6], ["S", 0.0, 2.92, 0.0], ["S", -0.01, -2.92, -0.01], ["Pb", -2.93, 0.0, -2.93], ["Pb", -2.92, -2.96, 0.0], ["Pb", 2.94, 0.0, 2.93], ["Pb", -2.92, 2.96, 0.0], ["Pb", -2.93, 0.0, 2.95], ["Pb", 2.93, 2.95, 0.01], ["Pb", 0.0, 2.96, -2.93], ["Pb", 2.95, 0.0, -2.94], ["Pb", 0.01, -2.96, -2.92], ["Pb", 2.93, -2.96, 0.01]]}}}, "notes": {"on all the methods": ["Charges from +4 to 0 were calculated, in a supercell of 54 atoms whose images lie 12.6 Å apart. There, at one mean-value k-point, away from Γ, VASP relaxed 38 defect structures with PBEsol, and then, with r²SCAN+rVV10, the best at each charge that the defect held. A relaxation stops, often at its first step in the second functional, once it is predicted to gain under 4 meV more in the first or 8 meV in the second (16 after its first step), and that gain is counted. One that runs out of steps may have up to 50 meV left. The size correction (after Kumagai and Oba) uses a static permittivity of over 200. Of the structures in PBEsol, 8 began from random distortions, at charges of +1 and 0. Where PBEsol left other forms near the best there, the lowest few were relaxed in r²SCAN+rVV10 too. That stage found no clearly lower state that is counted. Since the first supercell's size can decide between close structures, one more of them, at a charge of 0, was relaxed in r²SCAN+rVV10 in a larger one too. No clearly lower state came of that.", "Only the nearest neighbours are listed, so longer bonds may be left out.", "Every value leaves out spin–orbit coupling, which in r²SCAN+rVV10 narrows the host's gap by 0.48 eV (82%).", "The host was relaxed with its symmetry kept. On a coarser k-mesh that both codes took, VASP's gap with the supercell's PAW files differs from our DFT code's in HSE06 by +0.011 eV (+1.4%), and in DD-RSH-CAM by +0.051 eV (+8.7%). The conduction-band bottom is set by our DFT code's gap, so depths below it from VASP's cells would change by as much against VASP's own.", "DD-RSH-CAM's share of exact exchange comes from the electronic permittivity in r²SCAN, and wasn't made self-consistent. Fitted to the screening in the random-phase approximation on r²SCAN's bands, its inverse range is 1.22 Å⁻¹.", "Spin–orbit coupling closes the host's gap in r²SCAN, or nearly does, and may invert its bands, so that gap's change may understate how far the edges move.", "The search can still miss a lower structure. In 91 settled defects of a random sample, twelve further random starting structures at each charge that they held lowered the least energy at some Fermi level by over 0.1 eV in 11, in r²SCAN's first supercell. The median of those falls was 0.4 eV (17% of the gap), and the largest 1.9 eV. Counting unstable charges too, 27 of 424 states fell by over 0.1 eV. This record's values include no such further random structures.", "To scale any error here, 0.1 eV is 12% of this crystal's gap in HSE06. The tests and other runs of ours that the methods' notes cite mostly used earlier builds of the programs."], "on r²SCAN+rVV10": ["Aligned by the mean electrostatic potential, HSE06's valence-band top lies 0.15 eV below r²SCAN+rVV10's, and its conduction-band bottom 0.06 eV above r²SCAN+rVV10's, whose gap is 0.60 eV with the supercell's settings. Unless it is said below, a deep level stays put while those edges move, so its depth changes by that edge's shift.", "With r²SCAN+rVV10, VASP also relaxed the states that are stable or nearly so in a larger supercell, of 128 atoms whose images lie 16.8 Å apart, and corrected them likewise. That changed their energies by +0.02 eV at +1 and +0.07 eV at 0. In that cell they and the perfect crystal were last relaxed with four k-points in place of one, which by itself changed their energies by up to 0.03 eV. The results include those changes, while the structures and the relaxation that follows a capture are the first cell's. Any other charge takes the change of the nearest one that was repeated. Counting from the valence-band top, the first cell alone gave (+1/0) at 0.53 eV.", "At a charge of +1, with three unpaired electrons and 91% of the atoms' spin on one Cr, it has 6 S at 2.49 to 2.55 Å, where Pb had 6 S at 2.97 Å. At a charge of 0, with four unpaired electrons and 94% of the atoms' spin on one Cr, it has 6 S at 2.54 to 2.92 Å, where Pb had 6 S at 2.97 Å.", "At a charge of 0 the defect can capture a hole from the valence-band top, which frees 0.57 eV. The atoms then move, by 4.9 amu^½ Å in mass-weighted distance, and give 0.60 eV to phonons, which is more than that, so it gives off no light. Of that relaxation, 0.10 eV is the correction for the cell's size, mostly for the ions' polarisation beyond it. The motion and its forces are only those within the cell. The two states' parabolas cross 0.00 eV up, which is the classical barrier to capture without light. Any error in HSE06's gap passes into these energies. With the atoms held, the captured hole's level lies near its band as the supercell's own run has that, which needn't be at the edge from which these energies count. So it may be mixed with that band's states, which would weaken the forces, and the phonons' energy, the Huang–Rhys factor and any emission's width aren't settled. This isn't the light of a transition within Cr's own d or f shells, which wasn't calculated. In our tests of an earlier version of this method in GaN, emission peaks were 0.15 to 0.9 eV too low, or 4 to 26% of its gap. This capture's relaxation rests on one k-point in the first supercell, and has no usable check on more. ", "At a charge of 0 at least one starting structure didn't settle, or moved atoms too far out for this cell, and is left out. Where Cr has a partly filled d or f shell, its levels are less sure, since r²SCAN misplaces such a shell. No run was made at a negative charge, since the search stops where PBEsol shows no level of the defect's own for more electrons, so such a state isn't ruled out.", "With the Fermi level at the valence-band top, the formation energy is 1.99 eV at a charge of +4 and 2.17 eV at +3. By these runs those charges are never stable, and in a larger cell the defect may not keep them.", "The chemical potentials rest on energies at 0 K in r²SCAN+rVV10, by our DFT code, of the elements, the host and any competing phases, each relaxed within its symmetry and searched for lower magnetic states in small cells. Those phases were picked from lists of known and predicted crystals by earlier calculations and learned potentials' estimates, so one may have been missed. Unmeasured cells that seem to be only the host with a little of the guest weren't counted.", "The potentials depend on a compound of which our lists have no measured structure. If it isn't really so stable, the defect would usually cost less."], "on HSE06": ["Our DFT code then relaxed the perfect cell and five of the defect's structures in HSE06, on the same lattice but without dispersion forces. The perfect cell's atoms hardly moved. The valence-band top is the perfect cell's highest level, moved by HSE06's step from its k-point to the true top, and the gap of 0.8 eV is HSE06's by our DFT code.", "At each structure's end our DFT code searched for a lower electronic state, with the net spin free. The atoms were held in that search, so it can miss a state that is lower only once they have moved. At a charge of +4 it found a state 0.36 eV lower, with a net moment of 0.0 μB, which isn't counted, since a carrier is in a band or a wide orbital there, which gains too much by exchange with itself in so small a cell.", "With r²SCAN+rVV10, VASP also relaxed the states that are stable or nearly so in a larger supercell, of 128 atoms whose images lie 16.8 Å apart, and corrected them likewise. That changed their energies by +0.02 eV at +1 and +0.07 eV at 0. In that cell they and the perfect crystal were last relaxed with four k-points in place of one, which by itself changed their energies by up to 0.03 eV. HSE06 wasn't run in that cell, and its energies at those charges are given the same changes. Any other charge takes the change of the nearest one that was repeated.", "As the Fermi level rises through the gap, the defect's charge goes from +1 to 0. (+1/0) lies 0.28 eV above the valence-band top and 0.53 eV below the conduction-band bottom. No negative state was found to be stable in the gap.", "Counting from the valence-band top, the study from r²SCAN+rVV10's energies, in the same gap, has (+1/0) at 0.57 eV.", "At a charge of +1, with three unpaired electrons and 94% of the atoms' spin on one Cr, it has 6 S at 2.49 to 2.55 Å, where Pb had 6 S at 2.97 Å. At a charge of 0, with four unpaired electrons and 94% of the atoms' spin on one Cr, it has 6 S at 2.58 to 2.99 Å, where Pb had 6 S at 2.97 Å.", "In HSE06 some of the charge is in a band at a charge of +3, so that state is left out.", "The defect's own relaxation in HSE06 gained 0.08 eV at +4, 0.01 eV at +1 and 0.02 eV at 0.", "At a charge of +1 the defect can capture an electron from the conduction-band bottom, which frees 0.53 eV. The atoms then move, by 4.0 amu^½ Å in mass-weighted distance, and give 0.63 eV to phonons, which is more than that, so it gives off no light. Of that relaxation, 0.11 eV is the correction for the cell's size, mostly for the ions' polarisation beyond it. The motion and its forces are only those within the cell. The two states' parabolas cross 0.00 eV up, which is the classical barrier to capture without light. Any error in HSE06's gap passes into these energies. With the atoms held, the captured electron's level lies near its band as the supercell's own run has that, which needn't be at the edge from which these energies count. So it may be mixed with that band's states, which would weaken the forces, and the phonons' energy, the Huang–Rhys factor and any emission's width aren't settled. This isn't the light of a transition within Cr's own d or f shells, which wasn't calculated. This hybrid's light, as it's calculated here, wasn't checked against measurement. This capture's relaxation rests on one k-point in the first supercell, and has no usable check on more. ", "At a charge of 0 at least one starting structure didn't settle, or moved atoms too far out for this cell, and is left out. Where Cr has a partly filled d or f shell, its levels are less sure, since its starting structures and spins come from semilocal functionals, and a hybrid too can misplace such a shell. No run was made at a negative charge, since the search stops where PBEsol shows no level of the defect's own for more electrons, so such a state isn't ruled out."], "on DD-RSH-CAM": ["Our DFT code then relaxed the perfect cell and five of the defect's structures in DD-RSH-CAM, on the same lattice but without dispersion forces. The perfect cell's atoms hardly moved. The valence-band top is the perfect cell's highest level, moved by DD-RSH-CAM's step from its k-point to the true top, and the gap of 0.6 eV is DD-RSH-CAM's by our DFT code. DD-RSH-CAM's share of exact exchange falls from 100% at short range to 7% at long range, which is the inverse of the crystal's electronic permittivity, and is half way between at 0.4 Å.", "At each structure's end our DFT code searched for a lower electronic state, with the net spin free. The atoms were held in that search, so it can miss a state that is lower only once they have moved. For the states that count it found none more than 0.03 eV lower.", "With r²SCAN+rVV10, VASP also relaxed the states that are stable or nearly so in a larger supercell, of 128 atoms whose images lie 16.8 Å apart, and corrected them likewise. That changed their energies by +0.02 eV at +1 and +0.07 eV at 0. In that cell they and the perfect crystal were last relaxed with four k-points in place of one, which by itself changed their energies by up to 0.03 eV. DD-RSH-CAM wasn't run in that cell, and its energies at those charges are given the same changes. Any other charge takes the change of the nearest one that was repeated.", "The defect is neutral at every Fermi level, with no level found in the gap. No positive state was found to be stable in the gap (though the crossing (+1/0) lies only 0.09 eV inside the valence band). No negative state was found to be stable in the gap.", "Counting from the valence-band top, the study from r²SCAN+rVV10's energies, in HSE06's gap of 0.8 eV, has (+1/0) at 0.57 eV. That puts (+1/0) 0.23 eV below HSE06's conduction-band bottom.", "At a charge of 0, with four unpaired electrons and 95% of the atoms' spin on one Cr, it has 6 S at 2.59 to 2.95 Å, where Pb had 6 S at 2.97 Å.", "In DD-RSH-CAM some of the charge is in a band at a charge of +4 and +3, so those are left out.", "The defect's own relaxation in DD-RSH-CAM gained 0.01 eV at +1 and 0.03 eV at 0.", "At a charge of 0 at least one starting structure didn't settle, or moved atoms too far out for this cell, and is left out. Where Cr has a partly filled d or f shell, its levels are less sure, since its starting structures and spins come from semilocal functionals, and a hybrid too can misplace such a shell. No run was made at a negative charge, since the search stops where PBEsol shows no level of the defect's own for more electrons, so such a state isn't ruled out."]}, "run_times": ["HSE06 single point, with a search for lower states, in our DFT code, 2 runs (54 atoms): 231 to 869 s each on 8 vCPUs (AMD EPYC).", "HSE06 relaxation, with a search for lower states, in our DFT code, 7 runs (54 atoms): 129 to 1,797 s each on 8 vCPUs (AMD EPYC, Intel Xeon).", "HSE06 band edges of the host in our DFT code (2 atoms): 14 s on 16 vCPUs (Intel Xeon).", "DD-RSH-CAM single point, with a search for lower states, in our DFT code (54 atoms): 337 s on 8 vCPUs (Intel Xeon).", "DD-RSH-CAM relaxation, with a search for lower states, in our DFT code, 6 runs (54 atoms): 264 to 2,599 s each on 8 vCPUs (AMD EPYC, Intel Xeon).", "DD-RSH-CAM band edges of the host in our DFT code (2 atoms): 18 s on 16 vCPUs (Intel Xeon).", "HSE06 single point of a reference in our DFT code, 2 runs (1 to 2 atoms): 17 to 29 s each on 8 vCPUs (AMD EPYC, Intel Xeon).", "r²SCAN+rVV10 single point, with a search for lower states, in our DFT code, 3 runs (54 atoms): 44 to 103 s each on 8 vCPUs (AMD EPYC).", "r²SCAN+rVV10 single point of a reference in our DFT code, 2 runs (1 to 2 atoms): 6 to 14 s each on 8 vCPUs (AMD EPYC, Intel Xeon)."]}